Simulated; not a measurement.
{"material": "amorphous SiO₂/largely crystalline HfO₂ with an oxide layer of 75% Th and 25% Ge", "family": "dipole layers between amorphous silica and largely crystalline hafnia", "design": {"dopant": "Ge", "codopant": "Th", "share": 75}, "added_cations_1e14_per_cm2": {"Ge": 1.81, "Th": 5.44}, "method": "Learned potentials made this structure. NEP89 quenched the two films, and PET-MAD relaxed them, and then, with every mass set to 25 u, melted the middle of the stack at 5000 K, held it at 3200 K for 4.5 ps, cooled it to 1400 K in 9 ps and then to 100 K, and relaxed it. r²SCAN at 500 eV (PAW, Γ point, dipole correction) then relaxed it for up to 12 steps, towards 0.12 eV/Å. Atoms tagged 0 stayed where the potentials put them, and those tagged 2 moved as one body. The undoped stacks' and crystalline oxides' values were calculated beforehand in the DFT code, with the same PAW files. A threshold shift is the vacuum step of a blank, which is the same stack with a layer of HfO₂, less this stack's.", "check_against_measurements": "This method missed its check: for six elements, differences between mean shifts were 0.32 V off, where 0.25 was allowed and predicting no change gives 0.44. That supports a large change's direction, and not its size. The other quantities are unchecked. No measured shift was compared for Ge. No measured shift was compared for Th.", "limits": "There is no silicon channel, gate metal or fixed charge, and the layer was put at the interface by hand. The potentials have no explicit long-range electrostatics. PET-MAD's energies favour large dipoles more than r²SCAN's do, so it probably exaggerates differences between layers. The slab's free faces can set its gap. The melt's height is fixed by an assumed volume for each oxide, which the added thickness mostly repeats.", "note": "This is one small glass. Its step scatters from glass to glass by 0.6 to 1.2 V, depending on the layer, so only the mean of many is a prediction. A state's shares are as the DFT code divides it among the atoms, and another division would give other shares.", "zero_of_the_shifts": "The blank only adds HfO₂ to HfO₂, which should shift nothing, yet its vacuum step lies 0.26 ± 0.05 V from that of the stack with no layer, for an unknown cause. So the zero of these shifts is unsure by about that much, and those from the blank were mostly more negative than the measured ones.", "threshold_shift_of_all_cells_V": {"mean": -0.305, "standard_error": 0.062, "cells": 126, "mean_from_the_stack_with_no_layer": -0.036}, "r2SCAN": {"vacuum_step_hafnia_less_silica_eV": -1.259, "slab_gap_eV": 4.237, "highest_filled_state_shares": {"O": 0.95, "Si": 0.0, "Hf": 0.05, "Th": 0.0, "Ge": 0.0}, "lowest_empty_state_shares": {"O": 0.43, "Si": 0.02, "Hf": 0.15, "Th": 0.23, "Ge": 0.16}, "threshold_shift_V": -0.685, "largest_force_left_eV_per_angstrom": 1.274, "dopants": {"Ge": {"effective_coordination_number": 4.69, "oxygen_bond_angstrom": 1.83, "share_of_its_oxygens_on_Si": 0.2, "share_of_its_oxygens_on_Hf": 0.7}, "Th": {"effective_coordination_number": 6.1, "oxygen_bond_angstrom": 2.368, "share_of_its_oxygens_on_Si": 0.52, "share_of_its_oxygens_on_Hf": 0.48}}, "Si_O_Si_bridges": 41, "oxygens_on_one_Si": 14, "O_O_bonds": 0}, "structure_from_the_learned_potentials": {"cell_angstrom": [10.5, 10.5, 30.0], "elements": "O O O O O Si Si O Si Si Si Si O O O O O O Si O O O Si O Si Si O Si Si O O O O O O Si O O O O Si O O O O Si Si Si O O O Si Si Si O O O O O O O Si O O O Si O O Si Si O O Hf Hf O Hf Hf O Hf O O O O O Hf O O O O Hf O O Hf Hf Hf Hf Hf O Hf O O Hf Hf O O O O O O O O Hf O O Hf O Hf O O O O O Hf O O Hf O O O O O Hf O O O O Hf O Hf O O O Hf O O O O O Th Th O O O O Ge O Th Th Th O O O Th O O O O Ge", "tags": "111000101010110100111100010011000101110011101011010100111101110001110000212121122211121111122121111122212111222222222221211111122122211121121222111111111111111111111111", "positions_angstrom": [[9.457, 9.752, 10.667], [2.315, 7.495, 10.651], [9.008, 7.093, 20.232], [3.056, 2.138, 5.462], [9.836, 2.84, 7.754], [6.588, 8.017, 8.711], [9.211, 6.784, 12.229], [6.633, 6.939, 7.507], [2.17, 8.228, 9.175], [5.746, 5.693, 7.019], [4.748, 3.658, 11.389], [9.728, 3.36, 6.2], [0.501, 8.637, 8.897], [3.284, 8.755, 13.151], [7.892, 8.933, 8.557], [2.562, 0.486, 14.427], [4.562, 0.267, 6.629], [6.863, 2.815, 7.695], [6.417, 7.606, 11.86], [0.364, 2.804, 12.407], [4.004, 2.635, 12.405], [6.387, 7.503, 10.246], [1.737, 2.535, 6.295], [1.404, 1.349, 7.372], [3.181, 6.99, 6.875], [10.477, 5.345, 10.171], [0.522, 5.616, 8.704], [4.098, 9.515, 7.496], [8.408, 6.432, 16.103], [9.539, 8.253, 12.783], [2.936, 9.624, 8.647], [5.341, 8.984, 8.385], [10.031, 4.957, 6.325], [8.997, 0.239, 13.222], [1.696, 6.51, 6.473], [10.049, 2.63, 11.033], [0.951, 9.979, 12.542], [2.687, 6.2, 12.886], [3.284, 7.019, 8.509], [5.412, 4.876, 8.38], [8.124, 1.66, 12.879], [0.394, 1.789, 9.904], [7.594, 6.532, 12.351], [1.871, 3.975, 7.064], [6.036, 4.176, 12.226], [6.883, 3.196, 6.1], [2.629, 5.964, 11.273], [2.017, 9.604, 13.724], [3.531, 8.483, 6.373], [9.583, 4.039, 10.35], [0.426, 2.668, 5.34], [3.773, 7.244, 13.492], [5.512, 3.273, 8.495], [0.095, 1.511, 8.327], [8.814, 4.946, 15.575], [8.601, 1.932, 11.357], [1.285, 5.112, 11.072], [9.651, 6.655, 10.673], [6.562, 4.777, 5.97], [8.485, 2.94, 13.836], [7.742, 4.629, 18.92], [9.456, 9.442, 9.054], [9.449, 0.382, 8.229], [4.343, 6.039, 6.294], [8.344, 2.953, 5.492], [9.882, 9.731, 12.229], [5.326, 2.909, 10.05], [5.136, 6.966, 12.633], [0.892, 5.282, 7.165], [4.426, 1.811, 6.253], [4.299, 2.592, 7.676], [5.72, 2.302, 5.405], [7.369, 1.845, 24.23], [0.235, 3.196, 20.572], [2.116, 0.701, 24.65], [0.454, 8.21, 20.47], [3.868, 1.852, 24.23], [5.599, 9.533, 21.09], [9.28, 0.429, 19.609], [2.113, 5.955, 24.658], [0.366, 3.105, 22.651], [9.116, 8.395, 24.599], [8.817, 2.022, 20.656], [3.561, 1.364, 20.138], [4.065, 3.195, 20.001], [5.621, 0.701, 24.653], [5.155, 9.844, 14.723], [8.926, 6.651, 17.63], [2.168, 4.078, 20.674], [7.308, 3.382, 20.398], [9.225, 9.467, 21.035], [0.364, 5.63, 22.843], [3.864, 7.105, 24.228], [1.841, 1.473, 16.262], [9.117, 9.762, 23.121], [3.428, 5.023, 16.176], [7.223, 8.437, 20.502], [1.893, 1.996, 18.079], [2.088, 5.664, 19.042], [9.136, 4.454, 21.045], [9.114, 5.953, 24.66], [0.365, 1.848, 24.231], [5.617, 9.766, 23.125], [5.727, 7.252, 19.985], [5.616, 5.957, 24.657], [2.438, 6.908, 20.543], [6.89, 6.681, 15.56], [2.05, 9.491, 20.919], [7.368, 0.38, 22.832], [5.615, 3.143, 24.605], [9.117, 3.14, 24.613], [2.115, 9.769, 23.121], [2.113, 8.396, 24.593], [0.365, 8.356, 22.641], [7.367, 7.102, 24.23], [0.365, 0.383, 22.835], [9.116, 4.512, 23.138], [7.375, 3.103, 22.652], [5.612, 8.397, 24.599], [1.541, 5.265, 15.679], [3.867, 8.357, 22.641], [9.444, 10.095, 16.189], [4.074, 8.237, 20.527], [2.05, 10.072, 17.085], [0.234, 9.596, 18.918], [6.347, 0.746, 17.797], [3.761, 9.29, 18.865], [7.371, 8.352, 22.643], [3.865, 5.629, 22.844], [6.281, 9.3, 16.996], [3.869, 0.383, 22.837], [5.616, 4.517, 23.135], [2.118, 3.142, 24.605], [2.764, 3.007, 15.436], [7.267, 1.185, 15.917], [0.623, 1.31, 20.131], [0.364, 7.104, 24.227], [0.16, 4.68, 19.032], [2.225, 0.294, 19.188], [9.115, 0.696, 24.651], [0.713, 7.141, 18.741], [7.368, 5.629, 22.844], [2.113, 4.516, 23.134], [3.868, 3.105, 22.648], [1.446, 8.658, 14.895], [3.062, 6.672, 17.49], [10.429, 2.13, 15.797], [8.61, 1.594, 18.024], [0.256, 4.044, 14.287], [6.918, 4.776, 14.077], [3.535, 4.297, 18.283], [9.163, 7.68, 15.383], [9.801, 5.62, 13.118], [5.135, 4.046, 15.213], [9.111, 5.664, 19.17], [6.812, 8.967, 12.563], [4.661, 1.721, 14.344], [7.288, 9.351, 14.748], [4.129, 8.901, 16.593], [3.855, 4.972, 10.895], [6.001, 2.277, 19.211], [5.546, 4.196, 20.993], [0.359, 8.317, 16.787], [4.576, 0.895, 16.86], [7.442, 10.02, 19.209], [6.619, 1.254, 13.252], [4.01, 6.841, 15.045], [9.002, 1.265, 16.363]]}, "structure_after_r2SCAN": {"cell_angstrom": [10.5, 10.5, 30.0], "elements": "O O O O O Si Si O Si Si Si Si O O O O O O Si O O O Si O Si Si O Si Si O O O O O O Si O O O O Si O O O O Si Si Si O O O Si Si Si O O O O O O O Si O O O Si O O Si Si O O Hf Hf O Hf Hf O Hf O O O O O Hf O O O O Hf O O Hf Hf Hf Hf Hf O Hf O O Hf Hf O O O O O O O O Hf O O Hf O Hf O O O O O Hf O O Hf O O O O O Hf O O O O Hf O Hf O O O Hf O O O O O Th Th O O O O Ge O Th Th Th O O O Th O O O O Ge", "tags": "111000101010110100111100010011000101110011101011010100111101110001110000212121122211121111122121111122212111222222222221211111122122211121121222111111111111111111111111", "positions_angstrom": [[9.418, 9.735, 10.622], [2.283, 7.528, 10.635], [8.635, 7.57, 20.067], [3.056, 2.138, 5.462], [9.836, 2.84, 7.754], [6.588, 8.017, 8.711], [9.041, 6.668, 12.148], [6.633, 6.939, 7.507], [2.156, 8.238, 9.158], [5.746, 5.693, 7.019], [4.644, 3.673, 11.351], [9.728, 3.36, 6.2], [0.493, 8.624, 8.861], [3.115, 8.892, 13.032], [7.892, 8.933, 8.557], [2.466, 0.731, 14.325], [4.562, 0.267, 6.629], [6.863, 2.815, 7.695], [6.306, 7.637, 11.814], [0.409, 2.886, 12.426], [3.783, 2.613, 12.203], [6.353, 7.49, 10.213], [1.737, 2.535, 6.295], [1.404, 1.349, 7.372], [3.181, 6.99, 6.875], [10.417, 5.327, 10.139], [0.522, 5.616, 8.704], [4.098, 9.515, 7.496], [8.315, 6.65, 15.982], [9.577, 8.098, 12.641], [2.936, 9.624, 8.647], [5.341, 8.984, 8.385], [10.031, 4.957, 6.325], [8.866, 0.068, 13.128], [1.696, 6.51, 6.473], [10.109, 2.636, 11.062], [0.829, 10.044, 12.526], [2.593, 6.272, 12.894], [3.284, 7.019, 8.509], [5.412, 4.876, 8.38], [8.127, 1.534, 12.901], [0.398, 1.765, 9.911], [7.415, 6.515, 12.321], [1.871, 3.975, 7.064], [5.868, 4.061, 12.366], [6.883, 3.196, 6.1], [2.564, 6.013, 11.274], [1.944, 9.821, 13.686], [3.531, 8.483, 6.373], [9.602, 3.976, 10.286], [0.426, 2.668, 5.34], [3.648, 7.413, 13.402], [5.512, 3.273, 8.495], [0.095, 1.511, 8.327], [8.711, 5.125, 15.59], [8.637, 2.023, 11.464], [1.194, 5.199, 11.11], [9.452, 6.555, 10.58], [6.562, 4.777, 5.97], [8.561, 2.571, 14.187], [7.318, 5.092, 18.722], [9.448, 9.43, 9.023], [9.449, 0.382, 8.229], [4.343, 6.039, 6.294], [8.344, 2.953, 5.492], [9.81, 9.618, 12.173], [5.334, 2.96, 10.054], [4.951, 7.076, 12.492], [0.892, 5.282, 7.165], [4.426, 1.811, 6.253], [4.299, 2.592, 7.676], [5.72, 2.302, 5.405], [6.983, 2.322, 24.021], [-0.147, 3.68, 20.358], [1.73, 1.178, 24.44], [-0.015, 8.718, 20.279], [3.482, 2.328, 24.02], [5.247, 9.997, 20.884], [8.907, 0.965, 19.279], [1.727, 6.432, 24.448], [-0.02, 3.581, 22.442], [8.73, 8.871, 24.389], [8.456, 2.531, 20.374], [3.279, 1.696, 20.195], [3.636, 3.522, 19.726], [5.235, 1.178, 24.443], [4.939, 10.087, 14.532], [8.643, 7.043, 17.516], [1.81, 4.479, 20.408], [6.861, 3.812, 20.147], [8.834, 10.007, 20.812], [-0.022, 6.107, 22.633], [3.478, 7.582, 24.018], [2.033, 1.88, 16.272], [8.731, 10.239, 22.911], [3.29, 5.352, 16.06], [6.87, 8.952, 20.298], [2.142, 2.535, 18.071], [1.777, 6.129, 18.807], [8.735, 4.96, 20.816], [8.728, 6.43, 24.451], [-0.02, 2.324, 24.021], [5.232, 10.243, 22.915], [5.43, 7.709, 19.794], [5.23, 6.434, 24.447], [2.239, 7.25, 20.333], [6.814, 6.867, 15.355], [1.646, 9.91, 20.744], [6.983, 0.856, 22.623], [5.23, 3.62, 24.395], [8.731, 3.616, 24.403], [1.729, 10.245, 22.912], [1.727, 8.873, 24.384], [-0.021, 8.833, 22.431], [6.981, 7.579, 24.02], [-0.021, 0.86, 22.625], [8.73, 4.989, 22.928], [6.99, 3.579, 22.442], [5.226, 8.874, 24.39], [1.357, 5.616, 15.739], [3.481, 8.834, 22.432], [8.984, 10.5, 15.829], [3.758, 8.627, 20.332], [1.693, 10.532, 17.051], [-0.201, 10.052, 18.72], [6.003, 1.119, 17.545], [3.454, 9.752, 18.722], [6.985, 8.828, 22.433], [3.479, 6.106, 22.635], [5.883, 9.637, 16.881], [3.484, 0.86, 22.627], [5.23, 4.994, 22.925], [1.732, 3.619, 24.395], [2.576, 3.463, 15.134], [6.813, 1.524, 15.754], [0.274, 1.839, 19.78], [-0.022, 7.581, 24.017], [-0.199, 5.163, 18.854], [1.955, 0.726, 19.136], [8.729, 1.173, 24.441], [0.43, 7.649, 18.604], [6.982, 6.106, 22.634], [1.727, 4.992, 22.924], [3.482, 3.582, 22.438], [1.484, 8.938, 14.96], [2.821, 7.216, 17.354], [10.501, 2.367, 15.81], [8.381, 2.004, 17.604], [0.379, 4.169, 14.321], [6.871, 4.841, 14.121], [3.304, 4.838, 18.052], [9.078, 7.88, 15.243], [9.499, 5.437, 13.034], [5.037, 4.328, 15.187], [8.718, 6.072, 19.082], [6.753, 8.981, 12.504], [4.606, 1.873, 14.128], [7.01, 9.485, 14.713], [3.722, 9.183, 16.465], [3.784, 5.016, 10.883], [5.629, 2.678, 18.923], [5.097, 4.567, 20.752], [0.009, 8.841, 16.684], [4.157, 1.312, 16.565], [7.1, 10.522, 18.975], [6.574, 1.266, 13.108], [3.922, 7.125, 14.967], [8.727, 1.773, 15.864]]}, "run_times": ["melt and quench of 2 cells with the learned potential PET-MAD, 64 runs (168 atoms): 3,576 to 6,918 s each on 4 vCPUs (AMD EPYC, Intel Xeon).", "r²SCAN relaxation, 127 runs (168 atoms): 183 to 1,219 s each on 16 vCPUs (AMD EPYC, Intel Xeon).", "HSE06 single point, 4 runs (168 atoms): 518 to 1,259 s each on 16 vCPUs (AMD EPYC, Intel Xeon)."]}